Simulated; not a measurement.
{"formula": "W2Se3S", "space_group": "P-6m2", "property": "infrared spectrum", "method": {"name": "r²SCAN+rVV10, from the harmonic vibrations at Γ and the Born charges, with the response to a field in r²SCAN", "program": "dft", "known_error": "In our tests of r²SCAN on 200 measured infrared and Raman lines of 41 crystals, half of the frequencies were within 1.6% and nine in ten within 7%, soft ones worst, but no intensity was compared with a measurement."}, "notes": ["By symmetry, the optical modes are 5A1′ + 5E″, seen in Raman spectra alone; 6A2″, seen in infrared spectra alone; and 6E′, seen in both Raman and infrared spectra.", "Only a few kinds of bond are examined in naming a mode's motion, so it may also stretch others.", "The lines are at their harmonic, transverse frequencies. Stability away from Γ wasn't calculated. Intensities are areas, averaged over directions and for a mole of the formula as it's written. A relative one has the largest as 100, and is null where symmetry forbids the line. Brackets give the direction of the field that is absorbed. Only the main shares of the kinetic energy are given.", "The values leave out spin–orbit coupling."], "caution": "Some of these results are doubtful; see the notes after them.", "values": {"infrared_active_lines": 12, "strongest_line_cm-1": 250, "its_intensity_km_per_mol": 30.9, "total_intensity_km_per_mol": 52.1, "highest_polar_longitudinal_frequency_cm-1": 423, "lines": [{"frequency_cm-1": 15, "symmetry": "E″", "relative_intensity": null, "raman_active": true, "kinetic_energy": "W 54%, Se 46%"}, {"frequency_cm-1": 16, "symmetry": "E′ (⊥ c)", "relative_intensity": 0, "raman_active": true, "kinetic_energy": "W 63%, Se 27%"}, {"frequency_cm-1": 23, "symmetry": "E′ (⊥ c)", "relative_intensity": 0, "raman_active": true, "kinetic_energy": "W 62%, Se 28%"}, {"frequency_cm-1": 26, "symmetry": "A1′", "relative_intensity": null, "raman_active": true, "kinetic_energy": "W 54%, Se 46%"}, {"frequency_cm-1": 28, "symmetry": "A2″ (∥ c)", "relative_intensity": 0, "raman_active": false, "kinetic_energy": "W 62%, Se 28%"}, {"frequency_cm-1": 39, "symmetry": "A2″ (∥ c)", "relative_intensity": 0, "raman_active": false, "kinetic_energy": "W 63%, Se 26%"}, {"frequency_cm-1": 176, "symmetry": "E″", "relative_intensity": null, "raman_active": true, "kinetic_energy": "Se 100%"}, {"frequency_cm-1": 176, "symmetry": "E′ (⊥ c)", "relative_intensity": 0, "raman_active": true, "kinetic_energy": "Se 100%"}, {"frequency_cm-1": 177, "symmetry": "E″", "relative_intensity": null, "raman_active": true, "kinetic_energy": "Se 100%"}, {"frequency_cm-1": 250, "symmetry": "E′ (⊥ c)", "relative_intensity": 38, "raman_active": true, "kinetic_energy": "Se 54%, W 46%", "motion": "stretches W–Se"}, {"frequency_cm-1": 250, "symmetry": "E″", "relative_intensity": null, "raman_active": true, "kinetic_energy": "Se 54%, W 46%", "motion": "stretches W–Se"}, {"frequency_cm-1": 250, "symmetry": "E′ (⊥ c)", "relative_intensity": 100, "raman_active": true, "kinetic_energy": "Se 54%, W 46%", "motion": "stretches W–Se"}, {"frequency_cm-1": 252, "symmetry": "A1′", "relative_intensity": null, "raman_active": true, "kinetic_energy": "Se 100%", "motion": "stretches W–Se"}, {"frequency_cm-1": 254, "symmetry": "A2″ (∥ c)", "relative_intensity": 0, "raman_active": false, "kinetic_energy": "Se 100%", "motion": "stretches W–Se"}, {"frequency_cm-1": 255, "symmetry": "A1′", "relative_intensity": null, "raman_active": true, "kinetic_energy": "Se 100%", "motion": "stretches W–Se"}, {"frequency_cm-1": 286, "symmetry": "E″", "relative_intensity": null, "raman_active": true, "kinetic_energy": "S 100%", "motion": "stretches W–S"}, {"frequency_cm-1": 311, "symmetry": "A2″ (∥ c)", "relative_intensity": 16, "raman_active": false, "kinetic_energy": "Se 54%, W 46%", "motion": "stretches W–Se"}, {"frequency_cm-1": 313, "symmetry": "A1′", "relative_intensity": null, "raman_active": true, "kinetic_energy": "Se 54%, W 46%", "motion": "stretches W–Se"}, {"frequency_cm-1": 313, "symmetry": "A2″ (∥ c)", "relative_intensity": 0, "raman_active": false, "kinetic_energy": "Se 55%, W 45%", "motion": "stretches W–Se"}, {"frequency_cm-1": 340, "symmetry": "E′ (⊥ c)", "relative_intensity": 8, "raman_active": true, "kinetic_energy": "S 74%, W 26%", "motion": "stretches W–S"}, {"frequency_cm-1": 418, "symmetry": "A1′", "relative_intensity": null, "raman_active": true, "kinetic_energy": "S 100%", "motion": "stretches W–S"}, {"frequency_cm-1": 423, "symmetry": "A2″ (∥ c)", "relative_intensity": 7, "raman_active": false, "kinetic_energy": "S 75%, W 25%", "motion": "stretches W–S"}]}, "structure": {"cell": {"a": 3.265, "c": 25.983}, "sites": [["W", "1a", 0, 0, 0], ["W", "1b", 0, 0, 0.5], ["W", "2h", "1/3", "2/3", 0.2543], ["Se", "2g", 0, 0, 0.1897], ["Se", "2g", 0, 0, 0.3188], ["Se", "2h", "1/3", "2/3", 0.0646], ["S", "2h", "1/3", "2/3", 0.441]], "relaxed_in": "r²SCAN+rVV10", "starting_structure": "a calculated one from the Alexandria database"}, "ground_state": {"method": "r²SCAN+rVV10", "program": "dft", "energy_above_hull_meV_per_atom": 10, "magnetic_order": "none"}, "notes_on_the_results": {"notes": ["The Born charges, as means over directions and each element's atoms, are −0.78 for W, 0.46 for Se and 0.20 for S. A line's dipole needn't follow from the mean Born charges, since their principal values run from −1.11 to −0.34 for W.", "The lowest vibration at Γ, at 15 cm⁻¹, is too near zero to tell whether the crystal would distort.", "The remaining notes are on the crystal's structure and ground state.", "At its size, the gap in r²SCAN+rVV10 is typically 20 to 40% too narrow, by our tests, and can be under half the real one."]}, "run_times": {"this_property": ["r²SCAN+rVV10 finite-difference Γ-point phonons with their ground state (12 atoms, 288 k-points): 3.1 min on 16 vCPUs (AMD EPYC).", "r²SCAN DFPT permittivity and Born charges with their ground state (12 atoms, 288 k-points, further k-points of its own for the field's response): 61 s on 16 vCPUs (AMD EPYC).", "Together these used 66 vCPU-minutes."]}}